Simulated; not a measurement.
{"formula": "CsLaP4O12", "space_group": "P2_1", "property": "the gap in a hybrid that is tuned to an exact condition in this crystal", "method": {"name": "an optimally tuned hybrid, starting from the crystal as relaxed in r²SCAN", "program": "Our DFT code; Quantum ESPRESSO 7.5 and the patched development version 8.0dev_s227 for the tuning; Wannier90 4.0.3", "run_in": "an optimally tuned hybrid with spin–orbit coupling", "in_general": "It is a PBE-based variant of Wing et al.'s hybrid (arXiv:2012.03278). Exact exchange has a share 1/ε∞ at long range. At short range it is tuned until removing an electron from a valence Wannier function costs its level's depth. Elements beyond Ni bring spin–orbit coupling. On 16 simple solids' measured cells, ours missed measured gaps by 0.13 eV on average, 0.4 at worst, allowing for omitted zero-point motion. Quantum ESPRESSO gives the energies, Wannier90 the function, pydefect the images' term and our DFT code the bands. Our own scripts find the share and the function's level and spread, and take spin–orbit coupling and off-mesh edges from a simpler hybrid.", "caveats": ["With r²SCAN's permittivity in place of a hybrid's, this version's gaps lay 0.1 eV under the published method's on average in 16 solids, and 0.3 eV under at most."]}, "notes": ["The crystal as relaxed in r²SCAN was calculated, with no atom moved, in a hybrid based on PBE whose share of exact exchange changes smoothly with the distance between electrons, from one value to another, and is half-way at 1.3 Å. That distance, set by a range parameter of 0.2 per bohr, is held fixed. Quantum ESPRESSO and Wannier90 tuned the share, and our DFT code gave the bands.", "None of the solids behind this hybrid's stated error has an element beyond Ba, so its error here may be larger.", "This is the gap of a rigid lattice. Zero-point motion narrows MgO's by 0.5 eV and LiF's by 1.2 (Miglio et al., arXiv:2011.12765; Engel et al., arXiv:2205.04265)."], "structure": {"cell": {"a": 7.262, "b": 9.34, "c": 8.883, "beta": 99.41}, "sites": [["Cs", "2a", 0.173, 0.0025, 0.1777], ["La", "2a", 0.2968, 0.837, 0.6973], ["P", "2a", 0.1479, 0.4621, 0.5441], ["P", "2a", 0.1956, 0.41, 0.2278], ["P", "2a", 0.4158, 0.6111, 0.072], ["P", "2a", 0.4392, 0.2299, 0.6267], ["O", "2a", 0.0038, 0.8674, 0.8161], ["O", "2a", 0.0355, 0.8883, 0.4897], ["O", "2a", 0.1591, 0.5979, 0.6316], ["O", "2a", 0.2281, 0.4917, 0.3893], ["O", "2a", 0.2291, 0.5382, 0.1157], ["O", "2a", 0.2926, 0.3546, 0.6406], ["O", "2a", 0.3445, 0.2999, 0.2312], ["O", "2a", 0.3458, 0.0893, 0.5931], ["O", "2a", 0.3557, 0.6826, 0.924], ["O", "2a", 0.424, 0.783, 0.4676], ["O", "2a", 0.427, 0.0068, 0.9102], ["O", "2a", 0.4559, 0.7346, 0.1984]], "relaxed_in": "r²SCAN", "starting_structure": "a measured one from the Crystallography Open Database"}, "values": {"band_gap_by_the_optimally_tuned_hybrid_in_eV": 9.34, "excess_of_the_least_direct_gap_over_the_band_gap_by_the_optimally_tuned_hybrid_in_eV": 0.01, "tuned_share_of_exact_exchange_at_short_range_in_%": 37, "spread_of_the_Wannier_function_that_it's_tuned_on_in_Å²": 1.11}, "notes_on_the_results": {"notes": ["At long range the share is 41.2%, the inverse of the electronic permittivity, which by perturbation theory in r²SCAN is 2.43, the mean of the principal values 2.42, 2.42 and 2.44.", "The share at short range was tuned on a Wannier function of the topmost isolated valence bands (35 per formula unit). Of the functions nearest to O, which make up 100% of the levels near the valence top, it had the highest mean level in a first trial. Its centre is at O, and its spread is 1.11 Å².", "In exact theory, taking an electron out of the highest filled level costs just that level's depth. A solid's bands are too spread out to show whether a hybrid obeys this, so it is asked of the function. In a cell of 72 atoms, with 0.80 eV added for the hole's periodic images, taking the electron out cost 0.05 eV more than the depth at a share of 36%, and 0.13 eV less than the depth at a share of 40%. A straight line through those gives the tuned share, 37.0%. An error of a tenth in the images' term would move that by 1.8 points.", "Band gap in the tuned hybrid, with spin–orbit coupling: 9.34 eV, indirect, from a point near k = (0.2, 0.25, 0.3) to Γ. The least direct gap is 9.35 eV, at Γ. Without the coupling the band gap is the same. Here k is in the reciprocal axes of the conventional cell."]}, "run_times": {"this_calculation": ["Our DFT code, r²SCAN DFPT permittivity and Born charges with their ground state (36 atoms, 16 k-points, further k-points of its own for the field's response): 17 s on 16 vCPUs (AMD EPYC).", "pydefect, image-charge correction: 2 s on 4 vCPUs (AMD EPYC).", "Our DFT code, PBE-based global hybrid single point with band energies (36 atoms, 12 k-points, bands at 9 k-points): 7.8 min on 16 vCPUs (AMD EPYC).", "Our DFT code, range-separated hybrid single point (36 atoms, 12 k-points): 4.4 min on 16 vCPUs (AMD EPYC).", "Our DFT code, r²SCAN+SOC single point with band energies (36 atoms, 12 k-points, with a search for the band edges over many further k-points): 64 s on 16 vCPUs (Intel Xeon).", "Our DFT code, PBE-based global hybrid+SOC single point with band energies (36 atoms, 12 k-points, bands at 3 k-points): 1.7 h on 8 vCPUs (AMD EPYC)."]}}